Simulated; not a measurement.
{"formula": "SrMg3SiN4", "space_group": "I4_1/a", "property": "relaxed structure and ground state", "method": {"name": "r²SCAN+D4", "program": "dft", "in_general": "The crystal is relaxed with density functional theory in a plane-wave PAW code, using r²SCAN+D4, with spin. That is r²SCAN, a meta-GGA functional, with the D4 correction for dispersion forces. DFT starts from a learned potential's guess (PET-MAD or PET-OMat) where that lies near the starting structure, and from the starting structure too where the guess goes far. A few collinear magnetic orders are tried wherever a moment survives, and the relaxation keeps the starting symmetry unless such an order lowers it. All this is at 0 K, for perfectly ordered crystals, without zero-point energy, spin–orbit coupling or a Hubbard U. D4 adds an attraction between pairs of atoms, whose strength goes by their elements, their numbers of neighbours and their estimated charges, and a term for triples. For many elements the pairs' strength can change abruptly with the number of neighbours, which put steps of up to 40 meV per atom in the energies of their measured crystals as we scaled the cells. Such steps turned up with Be, Na, Mg, K, Ca, Cr, Mn, Fe, Co, Ni, Rb, Sr, Tc, Ru, Pd, In, Sn, Cs, Ba, Eu, Re, Os, Tl and Pb, though seldom with some of them. Smaller ones, of up to about 7 meV per atom, also turned up with some of the other elements, most often Mo and W."}, "notes": ["The dispersion term of r²SCAN+D4 can change abruptly with an atom's number of neighbours. As we scaled measured crystals' cells, this put steps of up to 29 meV per atom in the energies of some with Mg, and of up to 14 meV per atom in the energies of some with Sr. We didn't check this crystal or its elements' references for such a step. One could make its cell and energy wrong."], "structure": {"origin_choice": 2, "cell": {"a": 11.485, "c": 13.51}, "sites": [["Sr", "16f", 0.2393, 0.0111, 0.3245], ["Mg", "16f", 0.0034, 0.39, 0.8204], ["Mg", "16f", 0.0211, 0.4102, 0.5604], ["Mg", "16f", 0.0264, 0.4045, 0.0622], ["Si", "16f", 0.0356, 0.427, 0.3064], ["N", "16f", 0.044, 0.0959, 0.4172], ["N", "16f", 0.0534, 0.0767, 0.1999], ["N", "16f", 0.0803, 0.0751, 0.6857], ["N", "16f", 0.0933, 0.0859, 0.9484]], "relaxed_in": "r²SCAN+D4", "starting_structure": "a measured one from the Crystallography Open Database", "before_relaxation": {"space_group": "I4_1/a", "origin_choice": 2, "cell": {"a": 11.495, "c": 13.512}, "sites": [["Sr", "16f", 0.2409, 0.0068, 0.3196], ["Mg", "16f", 0.0063, 0.3931, 0.8193], ["Mg", "16f", 0.0213, 0.4104, 0.5607], ["Mg", "16f", 0.0249, 0.4056, 0.0623], ["Si", "16f", 0.0331, 0.4247, 0.3075], ["N", "16f", 0.0473, 0.0947, 0.4196], ["N", "16f", 0.0554, 0.0783, 0.1985], ["N", "16f", 0.0786, 0.0765, 0.6862], ["N", "16f", 0.0904, 0.0852, 0.9469]]}}, "values": {"volume_Å3_per_atom": 12.37, "density_g_per_cm3": 3.65, "formation_energy_eV_per_atom": -1.233, "band_gap_eV": 3.22, "least_direct_gap_eV": 3.56, "magnetic_order": "none"}, "measured": ["Measured at an unlisted temperature: a = 11.495 Å and c = 13.512 Å (Schmiechen et al., Chemistry of Materials, 2014; COD 4001936). The relaxed volume is 0.2% smaller. In the measured cell, the relaxed fractional coordinates put every atom within 0.09 Å of its measured place."], "notes_on_the_results": {"notes": ["Relaxed SrMg₃SiN₄: space group I4_1/a, 72 atoms in the primitive cell, 12.37 Å³ per atom, 3.65 g/cm³", "Neighbours: Sr has 8 N (7 at 2.63 to 2.97 and 1 at 3.42 Å), 7 Mg at 3.17 to 3.37 Å, 3 Si (1 at 3.20, 1 at 3.21 and 1 at 3.25 Å) and 2 Sr at 3.39 Å [3 more N at 3.70 to 3.80 Å]. Mg1 has 5 N (4 at 2.06 to 2.24 and 1 at 2.79 Å) and 1 Si at 2.75 Å. Mg2 has 4 N at 1.99 to 2.17 Å [MgN₄, with angles of 83 to 124°]. Mg3 has 4 N (2 at 2.06, 1 at 2.09 and 1 at 2.23 Å) [MgN₄, with angles of 96 to 121°]. Si has 4 N (1 at 1.76, 2 at 1.77 and 1 at 1.78 Å) [SiN₄ tetrahedron, angles 104 to 116°]. N1 has 1 Si at 1.77 Å, 4 Mg (3 at 2.06 to 2.17 and 1 at 2.79 Å) and 2 Sr at 2.75 and 3.42 Å. N2, N3 and N4 have 1 Si at 1.76 to 1.78 Å, 3 Mg at 1.99 to 2.24 Å and 2 Sr at 2.63 to 2.97 Å. The shortest Mg–Mg distance is 2.67 Å and Mg–Si 2.68 Å.", "Formation energy: −1.233 eV per atom, from fcc Sr (space group Fm-3m, ferromagnetic in r²SCAN+D4, unlike the real metal; the moments lower it by about 8 meV per atom), hcp Mg (space group P6_3/mmc), Si (space group Fd-3m) and N₂ molecules.", "Magnetism: no moments survive from a start with parallel spins.", "Band gap (r²SCAN+D4): 3.22 eV, indirect, from a point near k = (0, 0, 0.83) to Γ. The least direct gap is 3.56 eV, at a point near k = (0, 0, 0.17). Here k is in the reciprocal axes of the conventional cell."]}, "run_times": {"this_calculation": ["The learned potential PET-MAD, first guess at the structure, which DFT may not use (72 atoms): 14 s on 4 vCPUs (AMD EPYC).", "r²SCAN+D4 single point, 2 runs (72 atoms): 19 s (16 k-points, spin-polarised) and 37 s (4×4×4 k-mesh) on 16 vCPUs.", "r²SCAN+D4 relaxation (72 atoms, 16 k-points, 6 steps): 33 s on 16 vCPUs (Intel Xeon).", "r²SCAN+D4 single point with band energies, 3 runs (72 atoms, 16 k-points): from 14 s (bands at 6 k-points) to 25 s (bands at 15 k-points) on 16 vCPUs, summing to 62 s.", "Together these used 41 vCPU-minutes."]}}